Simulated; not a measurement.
{"formula": "Fe3RhPt2", "space_group": "P4/mmm", "property": "orbital make-up of the electronic states", "method": {"name": "r²SCAN, with Löwdin's projections of the states", "program": "our DFT code", "known_error": "In our tests on 61 crystals, our DFT code and VASP agreed within 0.05 eV on a centre and 1 point on a share nine times in ten, but another choice of orbitals often changes a share by 10 to 60% of itself, and typically moves a centre by 0.1 eV, or by 0.3 for an early metal's d and 0.7 for a metal's p."}, "notes": ["Our DFT code projects the states on free atoms' orbitals, made orthogonal by Löwdin's method, and our own script averages over energy, so counts and shares are approximate.", "A shell's centre is the mean energy of the middle 80% of its filled states, over all its element's atoms, and its marks are the means around their 10% and 90% points. Its count includes its share of the bonds, so a formally empty shell has one too.", "Energies are from the Fermi level, and states are counted down to −12 eV. A shell may have gaps between its marks, so its centre is a mean and needn't be a level. Weight in a distant band can pull a mark far out, and the centre too.", "Densities of states are of both spins, and are converged to about 5%, except beside narrow peaks and in dips. Those at the Fermi level are averaged over about 0.1 eV, so beside a steep edge they take in its tail.", "The rest of the states lies in shells that aren't named, such as most elements' outer s, or in no orbital, as between the atoms. Most metals' empty p shells aren't projected on, so their neighbours' counts and shares take in part of that weight.", "These states are calculated without spin–orbit coupling, which would split Pt 5d.", "The remaining notes are on the crystal's structure and ground state.", "r²SCAN puts the magnetic metals Cr, Fe and Co too low in energy beside many of their compounds, so one that has been made can seem unstable, most of all where that element is among its competing phases.", "r²SCAN can give a metal moments that are too large, or that the real one lacks, and can choose the wrong order."], "structure": {"cell": {"a": 2.78, "c": 10.607}, "sites": [["Fe", "1a", 0, 0, 0], ["Fe", "2g", 0, 0, 0.341], ["Rh", "1d", 0.5, 0.5, 0.5], ["Pt", "2h", 0.5, 0.5, 0.1689]], "relaxed_in": "r²SCAN", "starting_structure": "a calculated one from the Alexandria database"}, "values": {"filled_shells": {"Fe 3d": {"electrons_per_atom": 6.5, "centre_eV": -3.78, "lower_mark_eV": -5.8, "upper_mark_eV": -1.1}, "Rh 4d": {"electrons_per_atom": 8.4, "centre_eV": -3.02, "lower_mark_eV": -5.3, "upper_mark_eV": -1.1}, "Pt 5d": {"electrons_per_atom": 9.0, "centre_eV": -4.11, "lower_mark_eV": -6.3, "upper_mark_eV": -1.8}}, "states_at_the_fermi_level_per_eV_per_atom": 0.55, "mean_states_per_eV_per_atom_in_ranges_from_the_fermi_level": {"−1.5 to 0 eV": 0.71, "−0.3 to 0 eV": 0.58, "0 to 0.3 eV": 0.46, "0 to 1.5 eV": 1.26}, "shares_at_the_fermi_level_percent": {"Fe 3d": 58, "Pt 5d": 15, "Rh 4d": 13, "the rest": 14}, "states_at_the_fermi_level_per_eV_per_atom_of_its_element": {"Fe 3d": 0.63, "Rh 4d": 0.43, "Pt 5d": 0.25}}, "ground_state": {"method": "r²SCAN", "program": "our DFT code", "energy_above_hull_meV_per_atom": 31, "magnetic_order": "antiferromagnetic"}, "notes_on_the_results": {"notes": ["Within 1.5 eV of the Fermi level the density of states, per eV and atom and averaged over about 0.1 eV, is highest (2.09) at +1.10 eV. It stays above half of that from +0.48 to +1.38 eV. Within 1.5 eV of the Fermi level it is lowest (0.30) at −0.50 eV.", "The remaining notes are on the crystal's structure and ground state.", "Against the structure on which the magnetic orders were first compared, the lowest one's relaxation shifts atoms by up to 0.05 Å."]}, "run_times": {"this_property": ["Our DFT code, r²SCAN single point with density of states (12 atoms, 9×9×9 k-mesh, 17×17×17 k-mesh for the density of states, spin-polarised): 51 s on 16 vCPUs (AMD EPYC)."]}}